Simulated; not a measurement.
{"formula": "FeNi5Pt2", "space_group": "Pbam", "property": "Bader charges", "method": {"name": "r²SCAN, with Bader's analysis of the density", "program": "our DFT code", "known_error": "In our tests on over 100 crystals, our DFT code's and VASP's mean charges of an element differed by 0.01 e in the median, and by about 0.3 e at most, in perchlorates, where our DFT code's match a calculation with all the electrons."}, "notes": ["A Bader charge is not an oxidation state: in a salt it's usually smaller, and in an alloy it also counts how the atoms share the space.", "Our own script averages the atoms' charges, and gives any maximum of the density on a bond between two like atoms of a non-metal or metalloid to those atoms.", "Electrons between the atoms, as in an electride, count as an atom's unless the density has a maximum there.", "The values leave out spin–orbit coupling.", "The remaining notes are on the crystal's structure and ground state.", "r²SCAN puts the magnetic metals Cr, Fe and Co too low in energy beside many of their compounds, so one that has been made can seem unstable, most of all where that element is among its competing phases.", "r²SCAN can give a metal moments that are too large, or that the real one lacks, and can choose the wrong order."], "values": {"mean_charges_e": {"Fe": 0.74, "Ni": 0.17, "Pt": -0.8}, "mean_basin_volumes_Å3": {"Fe": 9.8, "Ni": 10.5, "Pt": 17.1}}, "structure": {"cell": {"a": 5.144, "b": 10.32, "c": 3.635}, "sites": [["Fe", "2a", 0, 0, 0], ["Ni", "2c", 0, 0.5, 0], ["Ni", "4g", 0.0042, 0.2467, 0], ["Ni", "4h", 0.2476, 0.6254, 0.5], ["Pt", "4h", 0.2499, 0.874, 0.5]], "relaxed_in": "r²SCAN", "starting_structure": "a calculated one from the Alexandria database"}, "ground_state": {"method": "r²SCAN", "program": "our DFT code", "energy_above_hull_meV_per_atom": 2, "magnetic_order": "ferromagnetic"}, "run_times": {"this_property": ["Our DFT code, r²SCAN single point with Bader charges (16 atoms, 448 k-points, spin-polarised): 98 s on 16 vCPUs (AMD EPYC)."]}}